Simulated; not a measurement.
{"formula": "Sr2AcSbO6", "space_group": "P2_1/c", "property": "orbital make-up of the electronic states", "method": {"name": "r²SCAN, with Löwdin's projections of the states", "program": "our DFT code", "known_error": "In our tests on 61 crystals, our DFT code and VASP agreed within 0.05 eV on a centre and 1 point on a share nine times in ten, but another choice of orbitals often changes a share by 10 to 60% of itself, and typically moves a centre by 0.1 eV, or by 0.3 for an early metal's d and 0.7 for a metal's p."}, "notes": ["Our DFT code projects the states on free atoms' orbitals, made orthogonal by Löwdin's method, and our own script averages over energy, so counts and shares are approximate.", "A shell's centre is the mean energy of the middle 80% of its filled states, over all its element's atoms, and its marks are the means around their 10% and 90% points. Its count includes its share of the bonds, so a formally empty shell has one too.", "What a shell has below the lowest energy that is counted, as in the 2s bands of N, O and F, is left out, so its count can be short.", "Energies are from the valence-band top, and states are counted down to −12 eV, or −17 for Sb 5s. A shell may have gaps between its marks, so its centre is a mean and needn't be a level. Weight in a distant band can pull a mark far out, and the centre too.", "The shares of the highest filled and the lowest empty state are means over any states that are degenerate with them. Those within 0.3 eV can differ, since a flatter band nearby can outweigh that state.", "The empty d shell of Sr is projected on for the shares, and not for the counts.", "The d shells of Sr and Ac are wide enough to take in part of the neighbours' states, so their weight in the filled states can be too high.", "The f shell of Ac is empty in the free atom, so its count is mixed in from other states, and its weight in the filled states depends much on the projection.", "These states are calculated without spin–orbit coupling, which would split Sb 5p.", "The remaining notes are on the crystal's structure and ground state.", "The gap in r²SCAN is typically 20 to 30% too narrow, by our tests."], "caution": "Some of these results are doubtful; see the notes after them.", "structure": {"cell": {"a": 5.944, "b": 6.157, "c": 10.367, "beta": 124.53}, "sites": [["Sr", "4e", 0.2612, 0.0469, 0.7469], ["Ac", "2a", 0, 0, 0], ["Sb", "2d", 0.5, 0, 0.5], ["O", "4e", 0.1747, 0.0489, 0.2795], ["O", "4e", 0.2755, 0.6786, 0.0478], ["O", "4e", 0.3937, 0.2318, 0.0652]], "relaxed_in": "r²SCAN", "starting_structure": "a calculated one from the Alexandria database"}, "values": {"filled_shells": {"Ac 6d": {"electrons_per_atom": 1.2, "centre_eV": -2.22, "lower_mark_eV": -4.2, "upper_mark_eV": -1.0}, "Ac 5f": {"electrons_per_atom": 0.5, "centre_eV": -1.57, "lower_mark_eV": -4.0, "upper_mark_eV": -0.5}, "Sb 5s": {"electrons_per_atom": 0.7, "centre_eV": -6.96, "lower_mark_eV": -9.7, "upper_mark_eV": -6.7}, "Sb 5p": {"electrons_per_atom": 1.1, "centre_eV": -3.84, "lower_mark_eV": -4.6, "upper_mark_eV": -3.3}, "O 2p": {"electrons_per_atom": 5.1, "centre_eV": -1.63, "lower_mark_eV": -4.1, "upper_mark_eV": -0.5}}, "shares_within_0.3_eV_of_the_valence_band_top_percent": {"O 2p": 92, "Sr 4d": 2, "Ac 5f": 1, "Ac 6d": 1, "the rest": 4}, "shares_within_0.3_eV_of_the_conduction_band_bottom_percent": {"O 2p": 16, "Sb 5s": 13, "Sr 4d": 1, "Ac 6d": 1, "the rest": 69}, "shares_of_the_highest_filled_state_percent": {"O 2p": 93, "Sr 4d": 1, "Ac 5f": 1, "the rest": 4}, "shares_of_the_lowest_empty_state_percent": {"O 2p": 13, "Sb 5s": 12, "the rest": 75}}, "ground_state": {"method": "r²SCAN", "program": "our DFT code", "energy_above_hull_meV_per_atom": 15, "magnetic_order": "none"}, "notes_on_the_results": {"notes": ["The rest of the states lies in shells that aren't named, such as most elements' outer s, or in no orbital, as between the atoms. At the conduction-band bottom it is so large that the named shells are a poor description. Most metals' empty p shells aren't projected on, so their neighbours' counts and shares take in part of that weight."]}, "run_times": {"this_property": ["Our DFT code, r²SCAN single point with density of states, 2 runs (20 atoms, 60 k-points, 630-point k-mesh for the density of states): 89 s to 2.4 min each on 16 vCPUs (Intel Xeon).", "Of these, the runs added for the analysis of the shells (methods run: r²SCAN) used 39 vCPU-minutes.", "Of these, the runs added for the analysis of the band edges (methods run: r²SCAN) used 24 vCPU-minutes.", "A calculation may also rest on runs that weren't added for it."]}}